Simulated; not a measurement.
{"property": "binding energies and charge levels of a defect pair", "host": "rhombohedral LaAlO₃", "formula": "LaAlO3", "space_group": "R-3c", "defect": "Mg on a site of Al next to an interstitial H", "symbol": "Mg_Al–H_i", "method": "The defects' values and the gaps are calculated by DFT, and not measured. The main ones are the hybrid HSE06's, with PBE0's and r²SCAN's beside them where those were obtained. The program is the DFT code, a plane-wave PAW code, at 420 eV, with one mean-value k-point in each supercell. In every functional the cell is held at r²SCAN's lattice, and the host's sites and the distances between them are r²SCAN's. At each charge r²SCAN relaxed many starts in the small cell (sites, bonds made or broken, spins and random moves), and the best of those in the main cell. HSE06 then relaxed the best few at the charges that might be stable, with further starts where a carrier might settle on one atom. PBE0, whose gap is wider, relaxed HSE06's lowest states again. Charged cells have Kumagai and Oba's correction (Phys. Rev. B 89, 195205), by our own code, with the static permittivity. Band edges are the perfect crystal's in the same functional, a hybrid's from a coarse mesh plus r²SCAN's change to a fine one, and they aren't shifted to the measured gap. A hybrid's band edges have the atoms where its own relaxed perfect supercell has them. As a check of the size, r²SCAN's lowest structures were relaxed again in the large cell. There is no spin–orbit coupling, dispersion term or vibrational energy. Each run's spin is collinear and fixed. Open shells with no net spin were tried only on dangling bonds in a covalent crystal, or where some moments had turned over by themselves. Holes on separate anions were mostly tried only with parallel spins, so their net spin is undecided.", "known_error": "Against 60 measured levels of pairs, most of them in Si and none a deep one in an oxide, this method's HSE06 missed by 0.09 eV on average and by at most 0.42, so close levels or spins may be in the wrong order, and 14 of the 60 came out metastable or at or beyond a band's edge. Against 18 measured binding energies HSE06 missed by 0.21 eV on average and by at most 0.74, nearly always binding too strongly. Other functionals' values weren't checked against measurements. Levels in wide-gap oxides and nitrides are probably less sure, since they move with the share of exact exchange. The large cell moved about 95% of r²SCAN's levels and bindings by 0.09 eV or less, though it tends to move a layered host's further. Searching 61 defects again, with three times the random moves, found a lower state in HSE06 for 5 of them, by 0.2 to 0.5 eV, and at 7 of 183 stable charges.", "definitions": "The two parts are nearest neighbours of their kinds of site, and an interstitial lies beside its partner or on an atom beside it. A binding energy is the separate parts' energy less the pair's, so it's positive where they attract. At a fixed charge the parts share it in the cheapest way that their counted states allow, which may leave a hole (h⁺) or an electron (e⁻) to the crystal. At a given Fermi level each has its own stable charge, and electrons come and go at that level. A neutral defect is the lowest of its neutral state and its charged ones with their carriers given to the crystal, at the band's edge or self-trapped. Each charge has the lowest sites, shape and spin that were found for it, so a level may join states on unlike sites. Levels are thermodynamic. Stable charges, structures and unlabelled values are HSE06's. A level at or just beyond an edge is of a localised state, and may lie inside the real gap, above all where HSE06's is too narrow. Another functional's values are for the same charges, from its own valence band, and may lie outside its own gap. They're left out where no such state was obtained in it, or its lowest isn't counted. A state isn't counted if a carrier has over 30% of its weight spread on the far half of the atoms, so shallow, hydrogen-like levels are missing, and such a donor or acceptor shows as charged across the gap. Nor is one in which the host breaks down at an extreme charge, by joining its anions with more holes than the parts bring or by further atoms leaving their sites, though most that have a milder charge's shape do count, as do most pairs with v_O at +2. Such states weren't searched in full. A state's energy is its cell's less the perfect cell's, with its electrons exchanged at the valence band's top and no reservoir for its atoms. Its nearest atoms are in Å from its middle. An atom's moment is the spin in its share of the cell, which can be a neighbour's dangling bond's. A small v is a vacancy.", "notes_with_values_in_HSE06_unless_they_name_another_method": ["Some of these results are doubtful; see the notes after them."], "band_gap_eV": {"HSE06": 5.46, "PBE0": 6.2, "r2SCAN": 4.4}, "binding_energies": {"at_fixed_charge": [{"reaction": "Mg_Al(+1) + H_i(+1) → Mg_Al–H_i(+2)", "binding_eV": {"HSE06": 0.18, "PBE0": 0.18}}, {"reaction": "Mg_Al(0) + H_i(+1) → Mg_Al–H_i(+1)", "binding_eV": {"HSE06": 0.31, "PBE0": 0.31}}, {"reaction": "Mg_Al(-1) + H_i(+1) → Mg_Al–H_i(0)", "binding_eV": {"HSE06": 0.4, "PBE0": 0.4, "r2SCAN": 0.41, "r2SCAN_in_the_large_cell": 0.41}}, {"reaction": "Mg_Al(-1) + H_i(-1) → Mg_Al–H_i(-2)", "binding_eV": {"HSE06": 0.09, "PBE0": 0.09, "r2SCAN": 0.05, "r2SCAN_in_the_large_cell": 0.08}}], "by_fermi_level_in_HSE06": [{"fermi_level": "the valence band's top", "reaction": "Mg_Al(+2) + H_i(+1) + e⁻ → Mg_Al–H_i(+2)", "binding_eV": {"HSE06": 0.05}}, {"fermi_level": "mid-gap", "reaction": "Mg_Al(-1) + H_i(+1) → Mg_Al–H_i(0)", "binding_eV": {"HSE06": 0.4}}, {"fermi_level": "the conduction band's bottom", "reaction": "Mg_Al(-1) + H_i(-1) → Mg_Al–H_i(-2)", "binding_eV": {"HSE06": 0.09}}], "between_neutral_defects_in_HSE06": {"binding_eV": {"HSE06": 5.45}, "with_their_carriers_in_the_crystal": []}}, "stable_charges_in_HSE06": [2, 1, 0, -2], "charge_transition_levels": [{"transition": "(+2/+1)", "above_valence_band_eV": {"HSE06": 0.08, "PBE0": 0.45}, "below_conduction_band_in_HSE06_eV": 5.38}, {"transition": "(+1/0)", "above_valence_band_eV": {"HSE06": 0.2, "PBE0": 0.57}, "below_conduction_band_in_HSE06_eV": 5.26}, {"transition": "(0/-2)", "above_valence_band_eV": {"HSE06": 4.45, "PBE0": 4.85, "r2SCAN": 3.62, "r2SCAN_in_the_large_cell": 3.61}, "below_conduction_band_in_HSE06_eV": 1.01}], "levels_of_metastable_charges_between": [{"transition": "(-1/-2)", "above_valence_band_eV": {"HSE06": 3.35, "r2SCAN": 2.67}, "below_conduction_band_in_HSE06_eV": 2.11}], "parts_alone": {"Mg_Al": {"stable_charges_in_HSE06": [2, 1, 0, -1], "charge_transition_levels": [{"transition": "(+2/+1)", "above_valence_band_eV": {"HSE06": 0.13, "PBE0": 0.5}, "below_conduction_band_in_HSE06_eV": 5.34}, {"transition": "(+1/0)", "above_valence_band_eV": {"HSE06": 0.21, "PBE0": 0.58}, "below_conduction_band_in_HSE06_eV": 5.25}, {"transition": "(0/-1)", "above_valence_band_eV": {"HSE06": 0.3, "PBE0": 0.67}, "below_conduction_band_in_HSE06_eV": 5.17}]}, "H_i": {"stable_charges_in_HSE06": [1, -1], "charge_transition_levels": [{"transition": "(+1/-1)", "above_valence_band_eV": {"HSE06": 4.3, "PBE0": 4.69, "r2SCAN": 3.44, "r2SCAN_in_the_large_cell": 3.45}, "below_conduction_band_in_HSE06_eV": 1.16}], "levels_of_metastable_charges_between": [{"transition": "(+1/0)", "above_valence_band_eV": {"HSE06": 5.34, "r2SCAN": 4.36}, "below_conduction_band_in_HSE06_eV": 0.12}, {"transition": "(0/-1)", "above_valence_band_eV": {"HSE06": 3.26, "r2SCAN": 2.52}, "below_conduction_band_in_HSE06_eV": 2.21}]}}, "states": [{"method": "HSE06", "charge": 2, "stable_for_fermi_levels_eV": [0.0, 0.08], "net_spin_μB": 2, "structure": "One H lies between the sites, with 1 O at 0.98 Å. One Mg lies on a 6-fold site of Al, with 1 H at 1.90 Å and 6 O at 1.91 to 2.10 Å. Those two atoms are 1.90 Å apart. Its largest moments, in μB, are 0.50 on O, 0.46 on O, 0.42 on O and 0.37 on O.", "energy_eV": {"HSE06": -1399.857}, "of_which_Kumagai_Oba_correction_eV": 0.278, "nearest_atoms": ["H 0.24 0.88 0.26", "Mg -0.24 -0.88 -0.26", "O -0.46 0.82 0.94", "O 1.06 0.34 -1.20", "O 0.09 -2.42 -1.35", "O -1.76 -0.20 -1.32", "O -1.44 -1.88 1.03", "O 1.33 -1.28 1.08", "O 1.17 2.90 0.77", "Al -0.22 2.41 1.98", "La -0.26 2.45 -1.46", "La 2.61 0.85 0.82", "O 1.05 1.45 3.03", "O -1.50 3.27 0.87", "La -0.24 -0.77 -3.51", "La -2.94 -2.35 -1.38", "La -2.99 0.81 0.81", "La -0.20 -4.00 0.79", "La 2.53 -2.34 -1.37", "La -0.23 -0.77 3.11", "O 2.72 2.40 -1.40", "Al 2.45 0.81 -2.41", "O -1.62 1.73 3.06", "O 2.60 -0.75 2.95", "O -1.60 -3.19 2.96"], "next_state_found": {"method": "HSE06", "higher_by_eV": {"HSE06": 0.06}, "net_spin_μB": 2, "structure": "One H lies between the sites, with 1 O at 0.98 Å. One Mg lies on a 6-fold site of Al, with 1 H at 1.90 Å and 6 O at 1.91 to 2.08 Å. Those two atoms are 1.90 Å apart. Its largest moments, in μB, are 0.46 on O, 0.44 on O, 0.43 on O and 0.40 on O."}}, {"method": "HSE06", "charge": 1, "stable_for_fermi_levels_eV": [0.08, 0.2], "net_spin_μB": 1, "structure": "One H lies between the sites, with 1 O at 0.98 Å. One Mg lies on a 6-fold site of Al, with 1 H at 1.90 Å and 6 O at 1.92 to 2.13 Å. Those two atoms are 1.90 Å apart. Its largest moments, in μB, are 0.44 on O and 0.43 on O.", "energy_eV": {"HSE06": -1399.776}, "of_which_Kumagai_Oba_correction_eV": 0.078, "nearest_atoms": ["H 0.27 0.87 0.27", "Mg -0.27 -0.87 -0.27", "O -0.43 0.83 0.94", "O 1.06 0.35 -1.18", "O 0.10 -2.40 -1.37", "O -1.49 -1.82 0.91", "O -1.74 -0.15 -1.35", "O 1.33 -1.29 1.07", "O 1.21 2.89 0.81", "Al -0.21 2.40 2.00", "La -0.27 2.44 -1.44", "La 2.62 0.85 0.84", "O 1.03 1.43 3.07", "O -1.47 3.27 0.86", "La -2.92 -2.32 -1.32", "La -0.24 -0.77 -3.49", "La -0.25 -3.92 0.86", "La -2.97 0.77 0.83", "O 2.72 2.40 -1.39", "La -0.24 -0.81 3.10", "La 2.52 -2.34 -1.35", "Al 2.46 0.81 -2.39", "O -1.64 1.73 3.06", "O 2.59 -0.75 2.96"]}, {"method": "HSE06", "charge": 0, "stable_for_fermi_levels_eV": [0.2, 4.45], "net_spin_μB": 0, "structure": "One H lies between the sites, with 1 O at 0.98 Å. One Mg lies on a 6-fold site of Al, with 1 H at 1.90 Å and 6 O at 1.92 to 2.12 Å. Those two atoms are 1.90 Å apart.", "energy_eV": {"HSE06": -1399.576}, "of_which_Kumagai_Oba_correction_eV": 0, "nearest_atoms": ["H 0.24 0.88 0.26", "Mg -0.24 -0.88 -0.26", "O -0.43 0.84 0.96", "O 1.04 0.39 -1.19", "O 0.05 -2.37 -1.43", "O -1.52 -1.80 0.90", "O -1.74 -0.12 -1.33", "O 1.29 -1.38 0.94", "O 1.21 2.90 0.82", "La -0.26 2.46 -1.43", "Al -0.21 2.41 2.01", "La 2.58 0.77 0.91", "O 1.05 1.42 3.07", "O -1.47 3.29 0.88", "La -0.22 -3.86 0.87", "La -2.91 -2.30 -1.30", "La -0.25 -0.76 -3.48", "La 2.48 -2.31 -1.29", "La -2.97 0.78 0.84", "La -0.20 -0.79 3.07", "O 2.72 2.43 -1.39", "Al 2.45 0.83 -2.37", "O -1.63 1.76 3.08"]}, {"method": "HSE06", "charge": -1, "stable_for_fermi_levels_eV": null, "net_spin_μB": 1, "structure": "One H lies between the sites, with 1 O at 1.25 Å. One Mg lies on a 6-fold site of Al, with 6 O at 1.98 to 2.07 Å and 1 H at 2.14 Å. Those two atoms are 2.14 Å apart. Its largest moments, in μB, are 0.41 on H, 0.22 on O and 0.10 on La.", "energy_eV": {"HSE06": -1394.016}, "of_which_Kumagai_Oba_correction_eV": 0.046}, {"method": "HSE06", "charge": -2, "stable_for_fermi_levels_eV": [4.45, 5.46], "net_spin_μB": 0, "structure": "One H lies between the sites, with 2 La at 2.01 to 2.02 Å, 1 Mg at 2.06 Å and 4 O at 2.06 to 2.37 Å. One Mg lies on a 6-fold site of Al, with 6 O at 1.99 to 2.08 Å and 1 H at 2.06 Å. Those two atoms are 2.06 Å apart.", "energy_eV": {"HSE06": -1390.666}, "of_which_Kumagai_Oba_correction_eV": 0.24, "nearest_atoms": ["H 0.52 0.29 0.84", "Mg -0.52 -0.29 -0.84", "O -2.06 -0.91 0.26", "O 0.98 0.30 -2.02", "La -0.57 -0.35 2.41", "La 2.14 1.28 0.17", "O 0.78 -1.60 0.09", "O -0.76 1.62 -0.08", "O -0.76 -1.98 -2.02", "O -1.85 0.52 -2.21", "O 2.03 -0.42 2.48", "O 0.88 2.13 2.29", "Al 2.14 -1.93 1.27", "Al -0.60 2.84 1.26", "O 3.37 -0.92 0.18", "O -1.81 1.84 2.37", "Al 2.11 1.23 3.44", "La -3.19 1.26 0.17", "La 2.09 -1.87 -1.96", "La -0.58 -0.32 -4.12", "La -0.59 -3.43 0.16", "La -0.58 2.77 -2.04", "La -3.19 -1.83 -1.99"], "next_state_found": {"method": "HSE06", "higher_by_eV": {"HSE06": 0.03}, "net_spin_μB": 0, "structure": "One H lies between the sites, with 2 La at 1.99 to 2.00 Å, 4 O at 2.04 to 2.34 Å and 1 Mg at 2.11 Å. One Mg lies on a 6-fold site of Al, with 6 O at 1.99 to 2.07 Å and 1 H at 2.11 Å. Those two atoms are 2.11 Å apart. Of the host's other atoms, these have drawn together: O–La from 2.85 to 2.29 Å."}}], "search": {"charges_tried": [-4, -3, -2, -1, 0, 1, 2], "r2SCAN_relaxations_in_the_small_cell": 282, "r2SCAN_relaxations_in_the_main_cell": 21, "HSE06_relaxations": 14}, "host_crystal": {"lattice": "relaxed in r²SCAN", "primitive_cell_Å": ["-2.6840 1.5496 4.3700", "-2.6840 -1.5496 -4.3700", "0.0000 -3.0992 4.3700"], "atoms_Å": ["La -2.6840 -1.5496 -1.0925", "La -2.6840 -1.5496 5.4625", "Al 0.0000 0.0000 0.0000", "Al -2.6840 -1.5496 2.1850", "O -2.8458 0.0000 3.2775", "O -2.5221 -3.0992 1.0925", "O -3.9450 -2.4646 3.2775", "O -1.4229 -0.6346 1.0925", "O -1.2610 -2.1842 3.2775", "O -4.1069 -0.9150 1.0925"], "static_permittivity_in_r2SCAN_xx_yy_zz": [25.7, 25.7, 28.8], "supercells": {"small": {"atoms": 80, "nearest_image_Å": 10.7}, "main": {"atoms": 160, "nearest_image_Å": 13.1, "matrix": [[-1, 1, -1], [-1, 1, 3], [3, 1, -1]], "k_point": [0.23, -0.23, -0.25]}, "large": {"atoms": 330, "nearest_image_Å": 16.1}}}, "notes_on_the_results": {"notes_with_values_in_HSE06_unless_they_name_another_method": ["The search of Mg_Al–H_i went no further than +2, though its parts alone reach +3 in all, so near the valence band a level may be missing and the binding too weak."]}, "run_times": ["search of many r²SCAN relaxations, four at a time, in the small cell, 10 runs (80 to 81 atoms): 342 to 1,337 s each on 16 vCPUs (AMD EPYC, Intel Xeon).", "r²SCAN relaxation, in the main cell, 22 runs: 46 to 272 s each on 8 vCPUs (AMD EPYC, Intel Xeon).", "HSE06 band edges, in the primitive cell (10 atoms): 12 s on 32 vCPUs (AMD EPYC).", "r²SCAN band edges, in the primitive cell, 2 runs (10 atoms): 6 to 11 s each on 32 vCPUs (AMD EPYC).", "HSE06 relaxation, in the main cell, 15 runs: 6 to 34 s each on one H100.", "r²SCAN relaxation, in the large cell, 3 runs: 5 to 7 s each on one H100.", "PBE0 relaxation, in the main cell, 5 runs: 6 to 16 s each on one H100.", "PBE0 band edges, in the primitive cell (10 atoms): 12 s on 32 vCPUs (AMD EPYC).", "HSE06 band edges, in the primitive cell (10 atoms): 35 s on 16 vCPUs (Intel Xeon).", "PBE0 band edges, in the primitive cell (10 atoms): 26 s on 16 vCPUs (Intel Xeon)."]}